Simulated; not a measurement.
{"formula": "Cu2TaF8", "space_group": "P-3m1", "property": "magnetic ground state among collinear orders", "method": {"name": "r²SCAN", "program": "dft", "known_error": "On oxides and halides that come out as metals without a U in our tests, it told rightly whether a magnet has a net moment or is an antiferromagnet in 25 of 44, and gave moments to 32 of 38 that have no magnetic order. Its competing phases and elements may have used any of our builds. Put on one zero, their energies agreed within 0.13 meV per atom in nine of ten, but about one magnetic run in fifty ended in another state."}, "notes": ["The moments are spins alone, and a site's is that within a sphere whose radius is about 0.4 of its atom's shortest bond.", "A label such as F1 counts that element's sites, in the structure's order.", "The values with spin–orbit coupling rest on a further run, with no atom moved and the spins started along c. All the others leave it out.", "Without a U, r²SCAN can turn an insulating oxide or halide with moments into a metal.", "r²SCAN can give a metal moments that are too large, or that the real one lacks, and can choose the wrong order."], "caution": "Some of these results are doubtful; see the notes after them.", "structure": {"cell": {"a": 6.479, "c": 3.978}, "sites": [["Cu", "2d", "1/3", "2/3", 0.267], ["Ta", "1a", 0, 0, 0], ["F", "2d", "1/3", "2/3", 0.7659], ["F", "6i", 0.1437, 0.8563, 0.2557]], "relaxed_in": "r²SCAN", "starting_structure": "a calculated one from the Alexandria database"}, "values": {"magnetic_order": "ferromagnetic", "kind_of_order_is_decided_in_this_method": false, "net_moment_μB_per_formula_unit": 1.0, "magnetisation_T": 0.081, "site_moments_μB": {"Cu": 0.42, "F1": 0.05}, "spin_polarisation_at_fermi_level_percent": -100, "whole_band_gap_of_the_insulating_spin_eV": 2.11, "with_spin_orbit": {"sizes_of_spin_moments_μB": {"Cu": 0.41}, "net_spin_moment_μB_per_formula_unit": 0.99}, "without_it_on_the_same_k_points": {"sizes_of_spin_moments_μB": {"Cu": 0.42}, "net_spin_moment_μB_per_formula_unit": 1.0}, "list_of_orders": [{"order": "spins opposed in none of the Cu–Cu pairs at 3.98 Å and 2/3 at 4.17 Å", "energy_meV_per_magnetic_atom": 0.0}, {"order": "parallel spins", "energy_meV_per_magnetic_atom": 0}, {"order": "spins opposed in none of the Cu–Cu pairs at 3.98 Å and 1/3 at 4.17 Å", "energy_meV_per_magnetic_atom": 0.4}, {"order": "spins opposed in none of the Cu–Cu pairs at 3.98 Å and all at 4.17 Å", "energy_meV_per_magnetic_atom": 0.9}, {"order": "spins opposed in all of the Cu–Cu pairs at 3.98 Å and 1/3 at 4.17 Å", "energy_meV_per_magnetic_atom": 79}]}, "ground_state": {"method": "r²SCAN", "program": "dft", "energy_above_hull_meV_per_atom": 131}, "notes_on_the_results": {"notes": ["By their coarse meshes of k-points, the list's energies can be several meV off.", "The polarisation is averaged over about 0.1 eV, and is negative since it favours the minority spin.", "In a separate calculation of its elastic constants at 0 K, a strain lowered the structure's energy, so it came out mechanically unstable. These values are for it undistorted.", "The magnetic order is undecided, since the lowest states are too close to rank with confidence. One of them has opposed spins and no net moment, and the values are for another. The pairs that F bridges at over 140° are Cu–F–Cu at 3.98 Å (180°).", "This is the lowest state found from 13 collinear starts. The list's distances and energies, per Cu, are from rougher runs with fewer k-points, on the structure relaxed from parallel spins. With the full k-points, and relaxed only where that promised a gain, the best other state lies within 0.1 meV per Cu of it. The list leaves out further states, from +14.8 up.", "The Cu ions lie on a symmetry axis and, by a rough count from the net moment, may have their d level partly filled, and no run started from a Jahn–Teller distortion that alternates from ion to ion. So r²SCAN could have missed a gap that needs such a distortion, or an order of the orbitals or charges.", "The ground state's Fermi level lies about 0.6 eV above a gap of about 0.5 eV, with 1 electron between them for every 11 atoms, and about 0.5 eV below a gap of about 0.6 eV, with 1 hole between them for every 11 atoms. It is a half-metal, with its gap in the majority spin."]}}